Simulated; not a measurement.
{"material": "P6₃/mmc CuS(0001) on Fddd TiGe₂(010)", "family": "joints between two conductors", "design": {"substrate": "TiGe2", "film": "CuS", "fit": 1}, "method": "One abrupt interface between two stoichiometric slabs in vacuum, at 0 K, with the film strained to the substrate. Indices are on the axes of each space group's standard setting. Each crystal was relaxed beforehand in r²SCAN+rVV10 in VASP. The learned potential PET-MAD ranked its faces and endings, and with D3 chose the arrangement, and but for magnetic metals and some other magnets set the film's thinning and inner displacements and each slab's far face, which DFT holds as they are. r²SCAN+rVV10 in our DFT code (PAW, 480 eV, dipole correction) relaxed up to 6 Å on each side of the interface, and the same atoms of each slab alone, for up to three pairs of endings. The values are those of the pair whose joined cell has the lowest energy in that DFT, once their unlike far faces are allowed for. The joined cells have the same atoms, and what one far face costs more than another is taken from single points of the same method, on slabs as wide as one repeat of the ending, which have those far faces, as the potential relaxed them, under the same top.", "check_against_measurements": {"summary": "The works were compared with published values for 30 pairs. The 6 pairs of solid elements, whose values rest on estimated surface energies, were 0.27 J/m² off (root mean square), but the 24 of a metal on a carbide, nitride or boride, mostly measured as liquid drops and then raised by 28% (the median by which the solid metals' calculated surface energies exceed their liquids' measured surface tensions), were 1.3 J/m² too high on average, and their differences hardly beat predicting none (1.15 against 1.26 J/m²). The work functions of 41 faces, nearly all of elements, were 0.31 eV off, and 0.11 eV too low on average. Works between other compounds, and the distance, are unchecked. About a fifth of the library was added after this comparison: most of its magnets, ordered alloys and semimetals, every crystal of over 24 atoms, and those with Pr, Nd or a noble gas.", "properties": {"work of separation": {"bar": "missed, with an error in a change of 1.18 J/m², against a bar of 0.45 and 1.44 for predicting no change", "least_change_taken_as_resolved": "1.45 J/m²"}, "contact potential": {"bar": "missed, with an error in a change of 0.41 eV, against a bar of 0.30 and 0.82 for predicting no change", "least_change_taken_as_resolved": "0.45 eV"}}}, "warnings": ["Nothing tests how far the two crystals would react in time, or whether this interface could be grown. Other faces, endings or oxygen contents can give very different values."], "caution": "Some of these results are doubtful; see the notes after them.", "substrate": {"formula": "TiGe2", "space_group": "Fddd", "lattice_lengths_A": [5.016, 8.589, 8.74], "face": "(010)", "cells_in_the_ending": 1, "outer_planes_before_relaxing": "Ge, Ti at 0.7 Å, Ge at 1.4 Å, Ge at 2.1 Å", "on_the_relaxed_bare_face": "each element's outermost atom lies at a depth of 0.0 Å for Ge and 0.7 Å for Ti", "bare_work_function_eV": 4.67}, "film": {"formula": "CuS", "space_group": "P6_3/mmc", "lattice_lengths_A": [3.755, 3.755, 16.253], "face": "(0001)", "cells_in_the_ending": 1, "outer_planes_before_relaxing": "CuS, Cu at 2.3 Å", "on_the_relaxed_bare_face": "each element's outermost atom lies at a depth of 0.0 Å for S and 0.0 Å for Cu", "note": "The lattice lengths are the unstrained crystal's, and the bare levels the strained film's.", "bare_work_function_eV": 5.69}, "fit": "7 cells of CuS(0001) on 4 of TiGe₂(010), with [1-540] along [100], in 87.7 Å² and 156 atoms; the film is strained by +1.6% and +1.0% in the plane and −0.5% along its normal", "values": {"work_of_separation_J_per_m2": 1.04, "shortest_distance_across_A": 2.41, "contact_potential_eV": 1.02}, "standard_errors": {}, "definitions": {"work_of_separation_J_per_m2": "The energy to part the interface into two relaxed slabs, with the film still strained.", "shortest_distance_across_A": "The shortest distance between an atom of the substrate and one of the film.", "contact_potential_eV": "The film's work function less the substrate's, on the bare faces that join."}, "search": ["the learned potential PET-MAD, with D3's dispersion, relaxed 32 placings of 2 pairs of endings, and has a work of separation of 1.35 J/m² for this one", "TiGe₂ ends, before relaxing and in one cell of its face, in Ge, Ti at 0.7 Å, Ge at 1.4 Å, Ge at 2.1 Å", "CuS ends, before relaxing and in one cell of its face, in CuS, Cu at 2.3 Å"], "other_endings": ["in the same DFT with CuS ending in Cu, S at 0.7 Å, S at 2.8 Å, which ranks 0.44 J/m² behind: contact potential −0.84 eV and work of separation 1.11 J/m², with a bare work function of 3.84 eV for CuS and Cu–Ge nearest across (its joined cell's furthest atom, of Ge, moved 0.46 Å)"], "bonding": "shortest distance across 2.41 Å (Cu–Ge, the film's atom first); contacts within 1.17 times their covalent radii and 0.7 Å of both atoms' shortest: Cu–Ge 11.4 per nm² at 2.41–2.80 Å, S–Ti 3.4 per nm² at 2.44–2.81 Å, S–Ge 3.4 per nm² at 2.53–2.62 Å, Cu–Ti 6.8 per nm² at 2.69–2.98 Å", "structure": {"cell_A": [[10.031, 0.0, 0.0], [5.016, 8.74, 0.0], [0.0, 0.0, 40.32]], "symbols": "Ge Ti Ge Ge Ti Ge Ge Ti Ge Ge Ti Ge Ge Ti Ge Ge Ti Ge Ge Ti Ge Ge Ti Ge Ge Ti Ge Ge Ti Ge Ge Ti Ge Ge Ti Ge Ge Ti Ge Ge Ti Ge Ge Ti Ge Ge Ti Ge Ge Ti Ge Ge Ti Ge Ge Ti Ge Ge Ti Ge Ge Ti Ge Ge Ti Ge Ge Ti Ge Ge Ti Ge Cu S S Cu Cu S Cu S S Cu Cu S Cu S S Cu Cu S Cu S S Cu Cu S Cu S S Cu Cu S Cu S S Cu Cu S Cu S S Cu Cu S Cu S S Cu Cu S Cu S S Cu Cu S Cu S S Cu Cu S Cu S S Cu Cu S Cu S S Cu Cu S Cu S S Cu Cu S Cu S S Cu Cu S", "substrate_atoms": 72, "positions_from_the_learned_potential_A": [[3.77, 2.19, 6.57], [0.01, 0.0, 7.28], [1.26, 2.18, 7.78], [7.53, 8.73, 8.39], [3.76, 2.18, 9.33], [5.02, 8.74, 10.01], [11.28, 2.19, 10.65], [2.51, 0.0, 11.37], [3.76, 2.18, 12.11], [0.0, 0.0, 12.84], [1.25, 2.18, 13.54], [7.51, 8.73, 14.27], [3.76, 2.17, 14.94], [10.02, 0.01, 15.64], [6.25, 2.18, 16.36], [2.5, 0.08, 17.25], [4.02, 2.18, 17.93], [10.01, 0.12, 18.5], [6.28, 6.56, 6.57], [2.51, 4.37, 7.28], [3.77, 6.55, 7.78], [5.02, 4.36, 8.39], [6.27, 6.55, 9.33], [2.51, 4.37, 10.01], [13.79, 6.56, 10.65], [5.02, 4.37, 11.37], [6.27, 6.55, 12.11], [2.51, 4.37, 12.84], [3.76, 6.56, 13.58], [5.04, 4.38, 14.27], [6.26, 6.57, 15.01], [2.52, 4.38, 15.6], [8.72, 6.62, 16.59], [4.92, 4.42, 16.98], [6.16, 6.58, 17.95], [12.19, 3.88, 18.18], [8.79, 2.19, 6.57], [5.02, 0.0, 7.28], [6.28, 2.18, 7.78], [12.54, 8.73, 8.39], [8.78, 2.18, 9.33], [10.03, 8.74, 10.01], [6.27, 2.19, 10.65], [7.52, 0.0, 11.37], [8.78, 2.18, 12.11], [5.02, 0.0, 12.84], [6.27, 2.19, 13.53], [12.52, 8.72, 14.27], [8.76, 2.18, 14.89], [10.01, 8.72, 15.59], [11.26, 2.17, 16.33], [12.53, 8.72, 17.02], [8.72, 2.2, 17.67], [10.17, 8.67, 18.34], [11.3, 6.56, 6.57], [7.53, 4.37, 7.28], [8.79, 6.55, 7.78], [10.04, 4.36, 8.39], [11.28, 6.55, 9.33], [7.53, 4.37, 10.01], [8.77, 6.56, 10.65], [10.03, 4.37, 11.37], [11.29, 6.55, 12.11], [7.52, 4.37, 12.84], [8.77, 6.56, 13.6], [10.03, 4.37, 14.23], [11.26, 6.53, 14.99], [7.54, 4.38, 15.62], [13.78, 6.58, 16.53], [9.9, 4.39, 17.05], [11.35, 6.4, 17.86], [7.11, 4.14, 18.3], [7.98, 3.82, 33.75], [9.41, 5.49, 33.59], [9.41, 5.5, 31.4], [7.25, 5.92, 30.73], [7.98, 3.85, 28.43], [7.27, 5.93, 28.43], [7.27, 5.93, 26.11], [9.42, 5.51, 25.43], [9.44, 5.5, 23.33], [7.99, 3.85, 22.77], [7.31, 5.55, 20.3], [8.18, 3.52, 20.52], [7.27, 0.07, 33.75], [8.7, 1.74, 33.59], [8.69, 1.76, 31.4], [6.54, 2.18, 30.73], [7.27, 0.1, 28.43], [6.56, 2.18, 28.43], [6.55, 2.18, 26.11], [8.71, 1.76, 25.43], [8.7, 1.76, 23.35], [7.28, 0.1, 22.7], [6.54, 2.05, 19.52], [7.36, 0.13, 20.46], [4.4, 2.57, 33.75], [5.83, 4.24, 33.59], [5.82, 4.26, 31.4], [3.67, 4.68, 30.73], [4.4, 2.6, 28.43], [3.69, 4.68, 28.43], [3.69, 4.68, 26.11], [5.84, 4.26, 25.43], [5.83, 4.26, 23.3], [4.39, 2.6, 22.66], [3.7, 4.49, 20.04], [4.4, 2.4, 20.33], [8.7, 7.57, 33.75], [5.11, 0.49, 33.59], [5.11, 0.51, 31.4], [2.95, 0.93, 30.73], [8.7, 7.59, 28.43], [2.97, 0.93, 28.43], [2.97, 0.93, 26.11], [5.12, 0.51, 25.43], [5.13, 0.53, 23.33], [8.75, 7.6, 22.71], [2.85, 0.63, 19.72], [8.51, 7.38, 20.5], [0.82, 1.32, 33.75], [2.25, 2.99, 33.59], [2.24, 3.01, 31.4], [10.12, 3.43, 30.73], [0.82, 1.35, 28.43], [10.14, 3.43, 28.43], [10.14, 3.43, 26.11], [2.26, 3.01, 25.43], [2.24, 3.01, 23.29], [0.81, 1.31, 22.66], [10.21, 3.62, 19.54], [0.84, 1.44, 20.37], [5.12, 6.32, 33.75], [6.55, 7.99, 33.59], [6.54, 8.0, 31.4], [14.42, 8.42, 30.73], [5.12, 6.35, 28.43], [14.44, 8.42, 28.43], [14.44, 8.42, 26.11], [6.56, 8.0, 25.43], [6.59, 8.0, 23.32], [5.16, 6.37, 22.63], [14.53, 8.29, 20.85], [5.15, 6.19, 20.27], [11.57, 5.07, 33.75], [12.99, 6.74, 33.59], [12.99, 6.75, 31.4], [10.83, 7.17, 30.73], [11.57, 5.1, 28.43], [10.86, 7.17, 28.43], [10.85, 7.17, 26.11], [13.01, 6.75, 25.43], [13.03, 6.76, 23.32], [11.59, 5.11, 22.67], [10.71, 7.42, 20.35], [11.59, 5.32, 20.31]], "relaxed_positions_A": [[3.77, 2.19, 6.57], [0.01, 0.0, 7.28], [1.26, 2.18, 7.78], [7.53, 8.73, 8.39], [3.76, 2.18, 9.33], [5.02, 8.74, 10.01], [11.28, 2.19, 10.65], [2.51, 0.0, 11.37], [3.76, 2.18, 12.11], [0.0, 0.0, 12.84], [1.25, 2.18, 13.6], [7.52, 8.74, 14.26], [3.75, 2.18, 14.97], [10.05, 0.01, 15.65], [6.27, 2.17, 16.36], [2.52, 0.09, 17.27], [4.03, 2.19, 17.98], [10.02, 0.07, 18.49], [6.28, 6.56, 6.57], [2.51, 4.37, 7.28], [3.77, 6.55, 7.78], [5.02, 4.36, 8.39], [6.27, 6.55, 9.33], [2.51, 4.37, 10.01], [13.79, 6.56, 10.65], [5.02, 4.37, 11.37], [6.27, 6.55, 12.11], [2.51, 4.37, 12.84], [3.77, 6.56, 13.66], [5.04, 4.37, 14.27], [6.28, 6.56, 15.02], [2.53, 4.4, 15.67], [8.75, 6.63, 16.61], [4.94, 4.42, 17.03], [6.22, 6.57, 17.93], [12.15, 3.84, 18.3], [8.79, 2.19, 6.57], [5.02, 0.0, 7.28], [6.28, 2.18, 7.78], [12.54, 8.73, 8.39], [8.78, 2.18, 9.33], [10.03, 8.74, 10.01], [6.27, 2.19, 10.65], [7.52, 0.0, 11.37], [8.78, 2.18, 12.11], [5.02, 0.0, 12.84], [6.27, 2.18, 13.56], [12.52, 8.73, 14.27], [8.78, 2.18, 14.92], [10.02, 8.73, 15.63], [11.25, 2.19, 16.38], [12.53, 8.74, 17.1], [8.73, 2.17, 17.68], [10.2, 8.68, 18.41], [11.3, 6.56, 6.57], [7.53, 4.37, 7.28], [8.79, 6.55, 7.78], [10.04, 4.36, 8.39], [11.28, 6.55, 9.33], [7.53, 4.37, 10.01], [8.77, 6.56, 10.65], [10.03, 4.37, 11.37], [11.29, 6.55, 12.11], [7.52, 4.37, 12.84], [8.78, 6.55, 13.67], [10.05, 4.37, 14.26], [11.28, 6.55, 15.01], [7.56, 4.38, 15.67], [13.8, 6.6, 16.55], [9.89, 4.39, 17.18], [11.38, 6.43, 17.85], [7.06, 4.07, 18.38], [7.96, 3.82, 33.84], [9.39, 5.49, 33.67], [9.38, 5.51, 31.49], [7.22, 5.92, 30.82], [7.96, 3.85, 28.52], [7.25, 5.93, 28.52], [7.24, 5.93, 26.2], [9.4, 5.51, 25.52], [9.42, 5.51, 23.42], [7.96, 3.86, 22.84], [7.28, 5.52, 20.35], [8.13, 3.48, 20.63], [7.24, 0.08, 33.84], [8.67, 1.74, 33.67], [8.66, 1.76, 31.49], [6.51, 2.18, 30.82], [7.24, 0.1, 28.52], [6.53, 2.18, 28.52], [6.53, 2.18, 26.2], [8.68, 1.76, 25.52], [8.67, 1.77, 23.44], [7.25, 0.11, 22.79], [6.54, 2.02, 19.58], [7.32, 0.11, 20.58], [4.37, 2.57, 33.84], [5.8, 4.24, 33.67], [5.8, 4.26, 31.49], [3.64, 4.68, 30.82], [4.38, 2.6, 28.52], [3.66, 4.68, 28.52], [3.66, 4.68, 26.2], [5.81, 4.26, 25.52], [5.79, 4.27, 23.4], [4.37, 2.59, 22.7], [3.66, 4.49, 20.23], [4.35, 2.39, 20.39], [8.67, 7.57, 33.84], [5.09, 0.5, 33.67], [5.08, 0.51, 31.49], [2.93, 0.93, 30.82], [8.67, 7.6, 28.52], [2.95, 0.93, 28.52], [2.94, 0.93, 26.2], [5.1, 0.51, 25.52], [5.1, 0.54, 23.42], [8.72, 7.61, 22.79], [2.82, 0.58, 19.76], [8.49, 7.35, 20.58], [0.79, 1.32, 33.84], [2.22, 2.99, 33.67], [2.22, 3.01, 31.49], [10.09, 3.43, 30.82], [0.79, 1.35, 28.52], [10.11, 3.43, 28.52], [10.11, 3.43, 26.2], [2.23, 3.01, 25.52], [2.21, 3.02, 23.39], [0.78, 1.32, 22.75], [10.15, 3.54, 19.65], [0.83, 1.41, 20.46], [5.09, 6.32, 33.84], [6.52, 7.99, 33.67], [6.51, 8.0, 31.49], [14.39, 8.42, 30.82], [5.09, 6.35, 28.52], [14.41, 8.42, 28.52], [14.41, 8.42, 26.2], [6.53, 8.0, 25.52], [6.55, 8.02, 23.41], [5.12, 6.38, 22.67], [14.48, 8.28, 20.81], [5.13, 6.18, 20.32], [11.54, 5.07, 33.84], [12.97, 6.74, 33.67], [12.96, 6.75, 31.49], [10.81, 7.17, 30.82], [11.54, 5.1, 28.52], [10.83, 7.18, 28.52], [10.83, 7.17, 26.2], [12.98, 6.76, 25.52], [13.0, 6.78, 23.42], [11.57, 5.12, 22.74], [10.7, 7.37, 20.37], [11.55, 5.28, 20.4]], "largest_force_eV_per_A": 0.078}, "notes_on_the_results": {"warnings": ["The comparison with measurements ranked the pairs of endings by their works of separation less the learned potential's costs of cutting their faces, and wasn't repeated with this ranking."]}, "run_times": ["structure search with the learned potential PET-MAD and D3 (156 atoms): 205 s on 16 vCPUs (AMD EPYC).", "r²SCAN+rVV10 relaxation of a slab in our DFT code, 5 runs (72 to 156 atoms): 63 to 470 s each on 16 vCPUs (Intel Xeon).", "r²SCAN+rVV10 single point of a slab in our DFT code, 2 runs (156 atoms): 262 to 303 s each on 60 vCPUs (Intel Xeon).", "r²SCAN+rVV10 single point of a slab in our DFT code, 3 runs (72 to 84 atoms): 68 to 117 s each on 16 vCPUs (AMD EPYC, Intel Xeon).", "r²SCAN+rVV10 single points of two or three slabs that differ in their far faces, for the ranking, in our DFT code (12 to 24 atoms): 84 s on 16 vCPUs (Intel Xeon)."]}